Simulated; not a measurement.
{"formula": "Cr3Ni7", "space_group": "C2/m", "property": "electric field gradients and quadrupole couplings", "method": {"name": "r²SCAN", "program": "our DFT code", "known_error": "In our tests on 74 crystals, none a known magnet or with a U, 83 quadrupole couplings lay typically 10% from the measured ones, but small ones can be far off, and in four salts with nearly degenerate d orbitals Fe's Mössbauer splittings were mostly 1.6 to 3 times too large."}, "notes": ["The gradients are for atoms at rest. Vzz is the tensor's principal value of largest size. A coupling is the size of eQVzz/h, for the isotope's tabulated quadrupole moment Q (Stone, IAEA, INDC(NDS)-0833, 2021). A site's number counts its element's sites in the structure's order.", "The gradient at Ni1, Ni2, Ni3 and Ni4 is less sure than the known error says. In our repeats of gradients over 0.3 × 10²¹ V/m² that passed our other checks, our DFT code's and VASP's sizes differed by over a quarter at 17 of 48 sites of Ni and 12 of 44 of Ir, against 4% of all others.", "The gradients are those of the magnetic state, whose order, uneven filling of the orbitals or slight distortion can give a site a gradient or an asymmetry that the structure's symmetry forbids. Where it makes a site's atoms differ, the largest is given. An NQR line leaves out the hyperfine field of that order, which would split it.", "The remaining notes are on the crystal's structure and ground state.", "r²SCAN puts the magnetic metals Cr, Fe and Co too low in energy beside many of their compounds, so one that has been made can seem unstable, most of all where that element is among its competing phases.", "r²SCAN can give a metal moments that are too large, or that the real one lacks, and can choose the wrong order."], "caution": "Some of these results are doubtful; see the notes after them.", "structure": {"cell": {"a": 12.777, "b": 3.526, "c": 5.02, "beta": 100.74}, "sites": [["Cr", "2a", 0, 0, 0], ["Cr", "4i", 0.199, 0, 0.6038], ["Ni", "2c", 0, 0, 0.5], ["Ni", "4i", 0.1997, 0, 0.0986], ["Ni", "4i", 0.4012, 0, 0.1992], ["Ni", "4i", 0.4006, 0, 0.7003]], "relaxed_in": "r²SCAN", "starting_structure": "a calculated one from the Alexandria database"}, "values": {"sites": {"Cr1": {"Vzz_1e21_V_per_m2": 0.36, "asymmetry": 0.15, "Vzz_axis": "towards a neighbouring Ni", "isotope": "53Cr", "quadrupole_coupling_size_MHz": 1.31, "highest_NQR_line_MHz": 0.658}, "Cr2": {"Vzz_1e21_V_per_m2": -0.38, "asymmetry": 0.71, "Vzz_axis": "along b", "isotope": "53Cr", "quadrupole_coupling_size_MHz": 1.37, "highest_NQR_line_MHz": 0.738}, "Ni1": {"Vzz_1e21_V_per_m2": -1.0, "asymmetry": 0.53, "isotope": "61Ni", "quadrupole_coupling_size_MHz": 3.92, "highest_NQR_line_MHz": 2.05}, "Ni2": {"Vzz_1e21_V_per_m2": 1.52, "asymmetry": 0.54, "isotope": "61Ni", "quadrupole_coupling_size_MHz": 5.94, "highest_NQR_line_MHz": 3.11}, "Ni3": {"Vzz_1e21_V_per_m2": -2.01, "asymmetry": 0.09, "isotope": "61Ni", "quadrupole_coupling_size_MHz": 7.87, "highest_NQR_line_MHz": 3.94}, "Ni4": {"Vzz_1e21_V_per_m2": 1.07, "asymmetry": 0.91, "isotope": "61Ni", "quadrupole_coupling_size_MHz": 4.18, "highest_NQR_line_MHz": 2.36}}}, "ground_state": {"method": "r²SCAN", "program": "our DFT code", "energy_above_hull_meV_per_atom": 33, "magnetic_order": "antiferromagnetic"}, "notes_on_the_results": {"notes": ["By Löwdin's projections, Cr1's d orbitals hold 5.13 electrons, and dxy + dx²−y² − (dxz + dyz)/2 − dz² is +0.02, with z along the axis of Vzz; Cr2's d orbitals hold 5.13 electrons, and dxy + dx²−y² − (dxz + dyz)/2 − dz² is −0.04, with z along the axis of Vzz. These counts move charge from anions to cations, so they compare only between sites with like neighbours, and to about 0.03 electron. A positive imbalance makes Vzz more positive, but uneven p orbitals, which aren't counted, often outweigh it.", "At Ni1, Ni2, Ni3 and Ni4, a coarser mesh of k-points may change the gradient by up to a quarter, or by 0.04 × 10²¹ V/m² where it is small.", "Where the asymmetry is near 1, Vzz's sign and axis say little."]}, "run_times": {"this_property": ["Our DFT code, r²SCAN single point with electric field gradients, 2 runs (20 atoms, spin-polarised): 3.0 min (432 k-points) and 4.4 min (880 k-points) on 16 vCPUs (AMD EPYC).", "Our DFT code, r²SCAN single point (20 atoms, 432 k-points, spin-polarised): 7.0 min on 16 vCPUs (Intel Xeon).", "Together these used 3.8 vCPU-hours."]}}